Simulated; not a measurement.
{"formula": "Hf3CoTe", "space_group": "P2_1/m", "property": "orbital make-up of the electronic states", "method": {"name": "r²SCAN, with Löwdin's projections of the states", "program": "our DFT code", "known_error": "In our tests on 61 crystals, our DFT code and VASP agreed within 0.05 eV on a centre and 1 point on a share nine times in ten, but another choice of orbitals often changes a share by 10 to 60% of itself, and typically moves a centre by 0.1 eV, or by 0.3 for an early metal's d and 0.7 for a metal's p."}, "notes": ["Our DFT code projects the states on free atoms' orbitals, made orthogonal by Löwdin's method, and our own script averages over energy, so counts and shares are approximate.", "A shell's centre is the mean energy of the middle 80% of its filled states, over all its element's atoms, and its marks are the means around their 10% and 90% points. Its count includes its share of the bonds, so a formally empty shell has one too.", "Energies are from the Fermi level, and states are counted down to −12 eV, or −17 for Hf 5d, Te 5s and Te 5p. A shell may have gaps between its marks, so its centre is a mean and needn't be a level. Weight in a distant band can pull a mark far out, and the centre too.", "Densities of states are of both spins, and are converged to about 5%, except beside narrow peaks and in dips. Those at the Fermi level are averaged over about 0.1 eV, so beside a steep edge they take in its tail.", "The rest of the states lies in shells that aren't named, such as most elements' outer s, or in no orbital, as between the atoms. Most metals' empty p shells aren't projected on, so their neighbours' counts and shares take in part of that weight.", "These states are calculated without spin–orbit coupling, which would split Hf 5d and Te 5p."], "structure": {"cell": {"a": 7.52, "b": 3.875, "c": 7.489, "beta": 112.23}, "sites": [["Hf", "2e", 0.0186, 0.25, 0.2102], ["Hf", "2e", 0.3264, 0.25, 0.9249], ["Hf", "2e", 0.6958, 0.25, 0.4081], ["Co", "2e", 0.0863, 0.25, 0.5955], ["Te", "2e", 0.6631, 0.25, 0.7862]], "relaxed_in": "r²SCAN", "starting_structure": "a calculated one from the Alexandria database"}, "values": {"filled_shells": {"Hf 5d": {"electrons_per_atom": 3.2, "centre_eV": -2.16, "lower_mark_eV": -5.5, "upper_mark_eV": -0.3}, "Co 3d": {"electrons_per_atom": 7.8, "centre_eV": -2.12, "lower_mark_eV": -3.2, "upper_mark_eV": -0.8}, "Te 5s": {"electrons_per_atom": 1.6, "centre_eV": -13.12, "lower_mark_eV": -13.5, "upper_mark_eV": -9.9}, "Te 5p": {"electrons_per_atom": 4.3, "centre_eV": -4.95, "lower_mark_eV": -6.5, "upper_mark_eV": -2.4}}, "states_at_the_fermi_level_per_eV_per_atom": 0.77, "mean_states_per_eV_per_atom_in_ranges_from_the_fermi_level": {"−1.5 to 0 eV": 0.89, "−0.3 to 0 eV": 0.81, "0 to 0.3 eV": 0.69, "0 to 1.5 eV": 0.67}, "shares_at_the_fermi_level_percent": {"Hf 5d": 68, "Co 3d": 18, "Te 5p": 3, "the rest": 11}, "states_at_the_fermi_level_per_eV_per_atom_of_its_element": {"Hf 5d": 0.87, "Co 3d": 0.68, "Te 5s": 0.017, "Te 5p": 0.11}}, "ground_state": {"method": "r²SCAN", "program": "our DFT code", "energy_above_hull_meV_per_atom": 110, "magnetic_order": "none"}, "notes_on_the_results": {"notes": ["Within 1.5 eV of the Fermi level the density of states, per eV and atom and averaged over about 0.1 eV, is highest (1.20) at −1.40 eV. Within 1.5 eV of the Fermi level it is lowest (0.55) at +1.35 eV."]}, "run_times": {"this_property": ["Our DFT code, r²SCAN single point with density of states (10 atoms, 225 k-points, 1,700-point k-mesh for the density of states): 97 s on 16 vCPUs (Intel Xeon)."]}}